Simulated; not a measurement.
{"formula": "AgInS2", "space_group": "R3m", "property": "refractive index and optical absorption", "method": {"name": "r²SCAN by independent particles, moved to HSE06's gap, without excitons, local fields, phonons or spin–orbit coupling", "program": "dft", "known_error": "In our tests on 54 crystals with direct gaps over 1.2 eV, it missed the refractive index measured below the gap by 3% on average, while Abbe numbers were about a quarter too high, and absorption near the edge was often only half the measured."}, "notes": ["The onsets share the error of HSE06's gap. In our tests on 80 compounds of Cu or Ag, HSE06 missed the measured gap by 0.35 eV on average, and was usually too narrow.", "The remaining notes are on the crystal's structure and ground state.", "r²SCAN puts Cu's and Ag's filled d levels too high, so such a compound's gap is typically 0.6 to 1.1 eV too narrow, and can close."], "caution": "Some of these results are doubtful; see the notes after them.", "structure": {"cell": {"a": 3.825, "c": 20.758}, "sites": [["Ag", "3a", 0, 0, 0], ["In", "3a", 0, 0, 0.1519], ["S", "3a", 0, 0, 0.4098], ["S", "3a", 0, 0, 0.8832]], "relaxed_in": "r²SCAN", "starting_structure": "a calculated one from the Materials Project"}, "values": {"refractive_index_at_long_wavelengths": 2.66, "electronic_permittivity": 7.05, "refractive_index_at_589_nm": 2.95, "refractive_index_at_589_nm_by_polarisation": {"across c": 2.88, "along c": 3.08}, "birefringence_at_long_wavelengths": 0.106, "birefringence_at_589_nm": 0.196, "abbe_number": null, "onset_of_direct_absorption_at_1_per_μm_eV": 1.82, "onset_above_band_gap_eV": 0.32, "onset_of_direct_absorption_at_10_per_μm_eV": 3.04, "direct_absorption_at_589_nm_per_μm": 3.1, "efficiency_of_an_ideal_solar_cell_0.5_μm_thick_by_direct_absorption_percent": 20.4}, "measured": ["Measured on AgInS2 (chalcopyrite, I-42d): refractive index 2.5."], "ground_state": {"method": "r²SCAN", "program": "dft", "energy_above_hull_meV_per_atom": 59, "magnetic_order": "none"}, "notes_on_the_results": {"notes": ["Every transition is moved up by 0.51 eV, which makes the least direct gap 1.78 eV, as in HSE06. The band gap in HSE06 is 1.50 eV, and without phonons nothing is absorbed between the two.", "The transition across r²SCAN's least direct gap, at Γ, is allowed: its Kane energy 2|p|²/m is 5.15 eV, as a mean over polarisations (7.7 across c and 0.00 along c). That is summed over the 2 transitions within about 0.03 eV of the lowest.", "Some polarisation reaches 1 per μm at 1.80 eV, and at 2.09 eV all of them do, a spread of 0.28 eV. By axis, it is first reached at 1.80 eV across c and 2.09 eV along c.", "Up to 9 eV, the mean ε₂, smoothed by 0.1 eV, has peaks of 10 at 4.9 eV, 8.8 at 6.0 eV and 8.9 at 7.5 eV.", "Light of 589 nm lies above the direct gap, so the index there is the real part of a complex one, which we haven't tested and which can change fast with the wavelength. The mean index rises by 0.0464 from 656 to 486 nm, for an Abbe number of 42.0, which doesn't count, since the crystal absorbs at or near those wavelengths.", "Sunlight (AM1.5G) offers 28.8 mA/cm² above the band gap of 1.50 eV, of which a film 500 nm thick on a mirror, with no reflection at its front, absorbs 18.6 by direct transitions. With only the radiative loss of a perfect absorber with that gap, a film's efficiency would be 20.4%.", "The remaining notes are on the crystal's structure and ground state.", "The crystal lies 59 meV per atom above another structure of this formula, a measured one (COD 1509402) in space group I-42d."]}, "run_times": {"this_property": ["HSE06 single point with band energies (4 atoms, 196 k-points, bands at 4 k-points): 18 s on 16 vCPUs (AMD EPYC).", "r²SCAN single point with independent-particle optics (4 atoms, 242 k-points, 121-point k-mesh for the optics, 40 bands, k·p interpolation between the k-points): 17 s on 4 vCPUs (AMD EPYC).", "r²SCAN single point with independent-particle optics (4 atoms, 242 k-points, 1 k-point for the optics, 7 empty bands): 7 s on 4 vCPUs (AMD EPYC).", "Together these used 6.4 vCPU-minutes."]}}